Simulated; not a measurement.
{"formula": "YPd", "space_group": "Cmcm", "property": "relaxed structure and formation energy", "method": {"name": "r²SCAN", "program": "dft", "known_error": "On alloys and other crystals with few anions or none in our tests, it missed measured formation enthalpies by 0.05 eV per atom and volumes by 1.5% on average."}, "notes": ["A learned potential took the relaxation's first steps, and DFT finished it. No distortion of lower symmetry was looked for, except any that an order of spins or orbitals brings, so the crystal may be unstable against one.", "The hull is built from a list of measured and predicted phases of these elements, in the same method. Most of those were relaxed by a learned potential and then loosely by DFT, which in a few left the potential's cell as it was.", "In our tests the cohesive energies of 22 transition metals missed by 0.4 eV per atom on average, and a compound carries its elements' errors in proportion.", "The states at the Fermi level are averaged over about 0.1 eV."], "values": {"formation_energy_eV_per_atom": -0.921, "energy_above_hull_meV_per_atom": 0, "cohesive_energy_eV_per_atom": 5.03, "band_gap_eV": 0.0, "states_at_fermi_level_per_eV_per_atom": 0.65, "unenhanced_sommerfeld_coefficient_mJ_per_K2_per_mol_of_atoms": 1.53, "density_g_per_cm3": 7.27, "volume_Å3_per_atom": 22.3, "magnetic_order": "none", "dimensions_of_bonding": 3, "is_polar": false, "nearest_neighbours_Å": {"Pd–Pd": 2.9, "Y–Pd": 2.91}, "neighbours": {"Y": "7 Pd (1 at 2.91, 2 at 2.98 and 4 at 3.00 Å) and 8 Y (2 at 3.67, 2 at 3.73 and 4 at 3.78 Å)", "Pd": "2 Pd at 2.90 Å and 7 Y (1 at 2.91, 2 at 2.98 and 4 at 3.00 Å)"}, "lowest_mixture_of_other_formulas": [{"formula": "Y5Pd4", "space_group": "Pnma", "share_of_atoms": 0.562, "formation_energy_eV_per_atom": -0.802, "structure_is_by_analogy": true}, {"formula": "Y3Pd4", "space_group": "R-3", "share_of_atoms": 0.438, "formation_energy_eV_per_atom": -0.933, "structure_is_from": "the Materials Project"}], "energy_above_that_mixture_meV_per_atom": -62}, "measured": ["Measured on YPd (phase not stated): formation enthalpy -0.984 eV/atom (298 K, high temperature calorimetry).", "Measured on YPd (phase not stated): formation enthalpy -190 kJ/mol (298 K, high temperature calorimetry)."], "structure": {"cell": {"a": 3.726, "b": 10.484, "c": 4.568}, "sites": [["Y", "4c", 0, 0.1371, 0.25], ["Pd", "4c", 0, 0.4146, 0.25]], "relaxed_in": "r²SCAN", "before_relaxation": {"source": "a calculated one from the Materials Project", "space_group": "Cmcm", "cell": {"a": 3.735, "b": 10.507, "c": 4.555}, "sites": [["Y", "4c", 0, 0.137, 0.25], ["Pd", "4c", 0, 0.4148, 0.25]]}}, "notes_on_the_results": {"notes": ["The formation energy is relative to hcp Y (ferromagnetic in r²SCAN, unlike the real metal; the moments lower it by about 40 meV per atom) and fcc Pd (ferromagnetic in r²SCAN, unlike the real metal; the moments lower it by about 10 meV per atom).", "Another structure of this formula, one built by analogy with a form of YPt, in space group Pnma, lies 1 meV per atom below the crystal, which counts as a tie, and has nearly the same volume.", "The relaxed crystal is itself among the listed phases, one from the Materials Project, and the Materials Project or the COD lists a sample in its space group.", "No lower state came from starting with parallel or opposed spins."]}, "run_times": {"relaxation_and_ground_state": ["r²SCAN single point, 11 runs: from 3 s (4 atoms, 420 k-points, light settings) to 42 s (8 atoms, 210 k-points, spin-polarised, light settings) on 4 vCPUs, summing to 4.0 min.", "r²SCAN relaxation (4 atoms, 420 k-points, 7 steps): 52 s on 4 vCPUs (Intel Xeon).", "r²SCAN relaxation (4 atoms, 2,352 k-points, 8 steps): 49 s on 16 vCPUs (Intel Xeon).", "r²SCAN single point with band energies (4 atoms, 480 k-points, bands at 418 k-points): 15 s on 4 vCPUs (AMD EPYC).", "Together these used 34 vCPU-minutes."]}}